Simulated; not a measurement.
{"formula": "La4OS4Cl2", "space_group": "Cmc2_1", "property": "orbital make-up of the electronic states", "method": {"name": "r²SCAN, with Löwdin's projections of the states", "program": "our DFT code", "known_error": "In our tests on 61 crystals, our DFT code and VASP agreed within 0.05 eV on a centre and 1 point on a share nine times in ten, but another choice of orbitals often changes a share by 10 to 60% of itself, and typically moves a centre by 0.1 eV, or by 0.3 for an early metal's d and 0.7 for a metal's p."}, "notes": ["Our DFT code projects the states on free atoms' orbitals, made orthogonal by Löwdin's method, and our own script averages over energy, so counts and shares are approximate.", "A shell's centre is the mean energy of the middle 80% of its filled states, over all its element's atoms, and its marks are the means around their 10% and 90% points. Its count includes its share of the bonds, so a formally empty shell has one too.", "What a shell has below the lowest energy that is counted, as in the 2s bands of N, O and F, is left out, so its count can be short.", "Energies are from the valence-band top, and states are counted down to −12 eV. A shell may have gaps between its marks, so its centre is a mean and needn't be a level. Weight in a distant band can pull a mark far out, and the centre too.", "The shares of the highest filled and the lowest empty state are means over any states that are degenerate with them. Those within 0.3 eV can differ, since a flatter band nearby can outweigh that state.", "The rest of the states lies in shells that aren't named, such as most elements' outer s, or in no orbital, as between the atoms. Most metals' empty p shells aren't projected on, so their neighbours' counts and shares take in part of that weight.", "The d shell of La is wide enough to take in part of the neighbours' states, so its weight in the filled states can be too high.", "The f shell of La is empty in the free atom, so its count is mixed in from other states, and its weight in the filled states depends much on the projection.", "r²SCAN puts the empty f levels of La too low, so their share of the lowest empty states can be too high.", "The remaining notes are on the crystal's structure and ground state.", "The gap in r²SCAN is typically 20 to 30% too narrow, by our tests."], "structure": {"cell": {"a": 9.271, "b": 16.351, "c": 7.045}, "sites": [["La", "4a", 0, 0.1808, 0], ["La", "4a", 0, 0.3054, 0.4494], ["La", "8b", 0.2083, 0.1001, 0.4682], ["O", "4a", 0, 0.1676, 0.3463], ["S", "4a", 0, 0.039, 0.7492], ["S", "4a", 0, 0.3675, 0.0711], ["S", "8b", 0.2073, 0.239, 0.7327], ["Cl", "8b", 0.201, 0.4338, 0.5716]], "relaxed_in": "r²SCAN", "starting_structure": "a calculated one from the Materials Project"}, "values": {"filled_shells": {"La 5d": {"electrons_per_atom": 1.5, "centre_eV": -2.72, "lower_mark_eV": -8.4, "upper_mark_eV": -0.7}, "La 4f": {"electrons_per_atom": 0.2, "centre_eV": -1.53, "lower_mark_eV": -4.2, "upper_mark_eV": -0.2}, "O 2p": {"electrons_per_atom": 4.7, "centre_eV": -2.97, "lower_mark_eV": -3.7, "upper_mark_eV": -1.6}, "S 3p": {"electrons_per_atom": 4.7, "centre_eV": -1.23, "lower_mark_eV": -2.6, "upper_mark_eV": -0.3}, "Cl 3p": {"electrons_per_atom": 5.4, "centre_eV": -3.51, "lower_mark_eV": -4.0, "upper_mark_eV": -2.2}}, "shares_within_0.3_eV_of_the_valence_band_top_percent": {"S 3p": 82, "La 5d": 6, "La 4f": 4, "Cl 3p": 2, "O 2p": 2, "the rest": 3}, "shares_within_0.3_eV_of_the_conduction_band_bottom_percent": {"La 4f": 52, "La 5d": 40, "S 3p": 2, "Cl 3p": 1, "O 2p": 1, "the rest": 5}, "shares_of_the_highest_filled_state_percent": {"S 3p": 86, "La 4f": 5, "La 5d": 4, "Cl 3p": 3, "the rest": 3}, "shares_of_the_lowest_empty_state_percent": {"La 5d": 59, "La 4f": 32, "S 3p": 1, "Cl 3p": 1, "the rest": 6}}, "ground_state": {"method": "r²SCAN", "program": "our DFT code", "energy_above_hull_meV_per_atom": 16, "magnetic_order": "none"}, "run_times": {"this_property": ["Our DFT code, r²SCAN single point with density of states (22 atoms, 36 k-points, 392-point k-mesh for the density of states): 2.4 min on 16 vCPUs (Intel Xeon)."]}}